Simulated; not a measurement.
{"formula": "SrCrVO5", "space_group": "C2/c", "property": "refractive index and optical absorption", "method": {"name": "r²SCAN+U by independent particles, moved to HSE06's gap, without excitons, local fields, phonons or spin–orbit coupling", "program": "dft", "known_error": "We have no test on magnets, and in our tests on 54 other crystals with direct gaps over 1.2 eV, it missed the refractive index measured below the gap by 3% on average."}, "notes": ["The onsets share the error of HSE06's gap. In our tests on 44 magnetic insulators of 3d metals, HSE06 missed the measured gap, mostly an edge of absorption, by 0.7 eV on average, and was usually too wide.", "Coordinates of k are in the reciprocal axes of the conventional cell.", "The remaining notes are on the crystal's structure and ground state.", "In our tests on oxides, the gap in r²SCAN with a U missed measured ones by 0.5 eV on average, and was about as often too wide as too narrow.", "r²SCAN+U can choose the wrong magnetic order, or give one to a crystal that really has none."], "caution": "Some of these results are doubtful; see the notes after them.", "values": {"refractive_index_at_long_wavelengths": 2.12, "electronic_permittivity": 4.48, "refractive_index_at_589_nm": 2.22, "refractive_index_at_589_nm_by_polarisation": {"at 10° from a": 2.14, "along b": 2.22, "nearly perpendicular to the ab plane": 2.29}, "birefringence_at_long_wavelengths": 0.128, "birefringence_at_589_nm": 0.154, "abbe_number": null, "onset_of_direct_absorption_at_1_per_μm_eV": 2.58, "onset_above_band_gap_eV": 0.4, "onset_of_direct_absorption_at_10_per_μm_eV": 4.15, "direct_absorption_at_589_nm_per_μm": 0, "efficiency_of_an_ideal_solar_cell_0.5_μm_thick_by_direct_absorption_percent": 9.9}, "structure": {"cell": {"a": 6.864, "b": 9.081, "c": 7.202, "beta": 113.58}, "sites": [["Sr", "4e", 0, 0.3234, 0.25], ["Cr", "4a", 0, 0, 0], ["V", "4e", 0, 0.6861, 0.25], ["O", "4e", 0, 0.0634, 0.25], ["O", "8f", 0.0989, 0.2064, 0.61], ["O", "8f", 0.1901, 0.4283, 0.9108]], "relaxed_in": "r²SCAN+U (U = 1 eV on Cr and 1 eV on V)", "starting_structure": "a calculated one from the Alexandria database"}, "ground_state": {"method": "r²SCAN+U", "program": "dft", "energy_above_hull_meV_per_atom": 76, "magnetic_order": "antiferromagnetic"}, "notes_on_the_results": {"notes": ["Every transition is moved up by 1.26 eV, which makes the least direct gap 2.40 eV, as in HSE06. The band gap in HSE06 is 2.18 eV, and without phonons nothing is absorbed between the two.", "The transition across r²SCAN+U's least direct gap, at a point near k = (0.18, 0.06, −0.36), is forbidden or nearly so: its Kane energy 2|p|²/m is under 0.01 eV. No transition at that point up to 3.0 eV higher has a mean Kane energy of 1 eV.", "Some polarisation reaches 1 per μm at 2.51 eV, and at 2.75 eV all of them do, a spread of 0.24 eV. The first polarisation lies at 18° from a and the last perpendicular to the bc plane, 44° apart.", "Up to 9 eV, the mean ε₂, smoothed by 0.1 eV, has peaks of 1.0 at 3.1 eV, 2.9 at 4.4 eV, 5.0 at 5.9 eV and 4.6 at 7.0 eV.", "The mean index rises by 0.1372 from 656 to 486 nm, for an Abbe number of 8.9, which doesn't count, since the crystal absorbs at or near those wavelengths.", "Sunlight (AM1.5G) offers 10.9 mA/cm² above the band gap of 2.18 eV, of which a film 500 nm thick on a mirror, with no reflection at its front, absorbs 5.7 by direct transitions. With only the radiative loss of a perfect absorber with that gap, a film's efficiency would be 9.9%. That is as uncertain as the absorption near the edge.", "The shift exceeds the gap that it corrects, so the strength of the absorption near the edge is uncertain. Where that absorption is strong, the index is uncertain too, even at long wavelengths. In a magnet one shift for all transitions is crude, and those within an ion's own shell, which colour many such crystals, are missing."]}, "run_times": {"this_property": ["HSE06 single point with band energies (16 atoms, 45 k-points, bands at 7 k-points, spin-polarised): 47 s on 16 vCPUs (AMD EPYC).", "r²SCAN+U single point with independent-particle optics (16 atoms, 192 k-points, 96-point k-mesh for the optics, 143 bands, k·p interpolation between the k-points, spin-polarised): 80 s on 16 vCPUs (AMD EPYC).", "r²SCAN+U single point with independent-particle optics (16 atoms, 192 k-points, 1 k-point for the optics, 51 empty bands, spin-polarised): 61 s on 16 vCPUs (AMD EPYC).", "Together these used 50 vCPU-minutes."]}}